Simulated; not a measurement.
{"formula": "Cd2GeAs4", "space_group": "Pnma", "property": "Seebeck coefficient against doping and temperature", "of": {"carriers": "holes"}, "method": {"name": "Boltzmann equation at a constant relaxation time, on r²SCAN's bands with spin–orbit coupling", "program": "The DFT code and BoltzTraP2 26.3.1", "known_error": "In our tests on 18 doped crystals with gaps under 1 eV in r²SCAN, it missed 76 measured coefficients by 24 μV/K in the median, and nine in ten by under 100. Our checks add no k-points between the lines that a note describes, so a value can occasionally be off by several times what they show, above all where many bands cross near an edge, as in a supercell."}, "notes": ["The undoped values hang on the gap, and the coefficient above all on the assumption that electrons and holes have the same relaxation time. At 300 K they hold only for a perfect crystal, since a real one's defects can outnumber so few carriers.", "Each mass is that of one parabolic band with as many holes and the same conductivity or Seebeck coefficient. Those are of the holes alone, and count the undoped crystal's own among them.", "The values without an axis are for grains of all orientations side by side.", "While one sign of carrier conducts, the coefficient depends on how the relaxation time changes with energy, and not on its length. The second set of values has scattering in proportion to the density of states, which in doped crystals missed measurements by more, nearly always falling short, and sometimes had the wrong sign.", "Doping only moves the Fermi level in the static crystal's bands, which is crude at 10²¹ per cm³. Phonon drag and polarons are left out, and whether the crystal can be so doped or so heated isn't calculated."], "caution": "Some of these results are doubtful; see the notes after them.", "structure": {"cell": {"a": 7.292, "b": 7.466, "c": 12.738}, "sites": [["Cd", "8d", 0.0948, 0.021, 0.1298], ["Ge", "4c", 0.4184, 0.25, 0.9184], ["As", "4c", 0.0942, 0.25, 0.9622], ["As", "4c", 0.1103, 0.25, 0.4219], ["As", "8d", 0.0439, 0.5108, 0.6749]], "relaxed_in": "r²SCAN", "starting_structure": "a measured one from the Crystallography Open Database"}, "values": {"net_doping_per_cm3": [1e+18, 1e+19, 1e+20, 1e+21], "seebeck_coefficient_microvolt_per_K": {"300 K": [419, 225, 77, 40], "600 K": [null, 316, 157, 71], "900 K": [-114, 186, 218, 94]}, "seebeck_coefficient_with_scattering_by_density_of_states_microvolt_per_K": {"300 K": [380, 187, 33, 18], "600 K": [null, 243, 83, 24], "900 K": [-168, null, 122, 32]}, "seebeck_coefficient_by_axis_microvolt_per_K": {"a": {"300 K": [464, 269, 116, 42], "600 K": [289, 381, 206, 75], "900 K": [71, 323, 263, 99]}, "b": {"300 K": [416, 221, 66, 44], "600 K": [148, 303, 141, 75], "900 K": [-181, 134, 206, 98]}, "c": {"300 K": [407, 213, 61, null], "600 K": [null, 288, 125, 53], "900 K": [-155, 123, 176, 75]}}, "conductivity_over_relaxation_time_1e18_per_ohm_m_s": {"300 K": [0.055, 0.55, 4.8, 39], "600 K": [0.088, 0.5, 4.6, 38], "900 K": [0.58, 0.67, 4.3, 36]}, "conductivity_over_relaxation_time_by_axis_1e18_per_ohm_m_s": {"a": {"300 K": [0.026, 0.28, 3.9, 60], "600 K": [0.058, 0.38, 4.5, 58], "900 K": [0.39, 0.59, 4.9, 54]}, "b": {"300 K": [0.06, 0.6, 4.8, 34], "600 K": [0.089, 0.51, 4.3, 33], "900 K": [0.63, 0.67, 4.0, 31]}, "c": {"300 K": [0.08, 0.78, 5.7, 24], "600 K": [0.12, 0.62, 4.9, 23], "900 K": [0.72, 0.75, 4.2, 22]}}, "undoped_seebeck_coefficient_microvolt_per_K": {"300 K": null, "600 K": -227, "900 K": -152}, "undoped_seebeck_coefficient_with_scattering_by_density_of_states_microvolt_per_K": {"300 K": -615, "600 K": -301, "900 K": -184}, "undoped_seebeck_coefficient_by_axis_microvolt_per_K": {"a": {"300 K": -436, "600 K": -115, "900 K": 23}, "b": {"300 K": null, "600 K": -244, "900 K": -217}, "c": {"300 K": null, "600 K": null, "900 K": -186}}, "undoped_conductivity_over_relaxation_time_1e18_per_ohm_m_s": {"300 K": null, "600 K": 0.091, "900 K": 0.6}, "undoped_conductivity_over_relaxation_time_by_axis_1e18_per_ohm_m_s": {"a": {"300 K": 0.00041, "600 K": 0.052, "900 K": 0.39}, "b": {"300 K": null, "600 K": 0.092, "900 K": 0.66}, "c": {"300 K": null, "600 K": null, "900 K": 0.76}}, "undoped_carriers_of_each_sign_per_cm3": {"300 K": 3300000000000000.0, "600 K": 4.9e+17, "900 K": 4.2e+18}, "fermi_level_below_the_valence_band_top_eV": {"300 K": [-0.06, 0.0, 0.12, 0.4], "600 K": [-0.17, -0.06, 0.1, 0.39], "900 K": [-0.21, -0.14, 0.05, 0.37]}, "conductivity_mass_in_electron_masses": {"300 K": [0.51, 0.51, 0.59, 0.72], "600 K": [0.56, 0.57, 0.61, 0.74], "900 K": [0.62, 0.62, 0.65, 0.79]}, "seebeck_mass_in_electron_masses": {"300 K": [0.56, 0.55, 0.58, 1.3], "600 K": [null, 0.61, 0.7, 1.2], "900 K": [0.74, 0.74, 0.82, 1.1]}, "highest_power_factor_over_relaxation_time_1e10_W_per_m_K2_s": {"300 K": 6.7, "600 K": null, "900 K": 34}, "doping_at_that_power_factor_per_cm3": {"300 K": 8e+20, "600 K": null, "900 K": 7e+20}, "seebeck_coefficient_at_that_power_factor_microvolt_per_K": {"300 K": 47, "600 K": null, "900 K": 117}, "with_a_coefficient_of_at_least_100_microvolt_per_K": {"highest_power_factor_over_relaxation_time_1e10_W_per_m_K2_s": {"300 K": 3.2, "600 K": null}, "doping_at_that_power_factor_per_cm3": {"300 K": 3e+19, "600 K": null}, "seebeck_coefficient_at_that_power_factor_microvolt_per_K": {"300 K": 146, "600 K": null}}, "gap_of_these_bands_eV": 0.39}, "ground_state": {"method": "r²SCAN", "program": "dft", "energy_above_hull_meV_per_atom": 2, "magnetic_order": "none"}, "notes_on_the_results": {"notes": ["The undoped crystal's own electrons and holes change the coefficient by 10 μV/K or more up to 10¹⁸ per cm³ at 600 K and up to 10¹⁹ at 900 K, and the second set's often at heavier doping and lower temperature too. Those values, of which some even have their sign reversed, hang on the gap, and on giving electrons and holes the same relaxation time. r²SCAN usually makes a gap too narrow. HSE06 gives these bands a gap of 0.66 eV.", "The bands have a gap of 0.39 eV, against a gap of 0.39 eV without spin–orbit coupling.", "The sums count the calculated bands' states within 1.2 eV of the band edges, with BoltzTraP2's limit on the Fermi function's argument (fd._FD_XMAX) set to 60. For the second set, our script finds the mean squared velocity at each energy in bins of 0.005 meV, on up to eight randomly shifted k-meshes.", "BoltzTraP2 interpolated the bands from 717 k-points that symmetry leaves distinct, and misses further points near the edges by about 1 meV. The crystal's lattice planes lie up to 12.7 Å apart, so each k-point near a band edge was put on a line of 12 across the zone, at right angles to those planes. As a check, the sums were repeated with lines of half as many, and with a Fourier series that is smoother from one line to the next, each time with other random shifts. That changes the given tables of Seebeck coefficients and conductivities by 5% or less, with a coefficient's size taken as at least 86 μV/K and at most 500. Any that it changes by over 5%, or doesn't give, is null, as is an axis's coefficient wherever its conductivity is. So is any mass or power factor that rests on one, or itself changes by over 10%, or whose best doping isn't settled.", "The highest power factor is sought among the dopings of 10¹⁷ to 10²¹ per cm³ that give the coefficient the carriers' own sign, and leave the Fermi level within 0.5 eV of the gap. At 300 K its coefficient is under 100 μV/K in size, so the carriers' own conduction of heat would leave a poor thermoelectric.", "The remaining notes are on the crystal's structure and ground state.", "In r²SCAN, a gap as narrow as this crystal's is often half the real one, or less."]}, "run_times": {"this_property": ["r²SCAN+SOC single point with band energies, 7 runs (28 atoms, 36 k-points): from 65 s (bands at 18 k-points) to 2.9 min (bands at 46 k-points) on 16 vCPUs (AMD EPYC), summing to 17 min.", "r²SCAN+SOC single point with band energies, 5 runs (28 atoms, 36 k-points): from 3.4 min (bands at 81 k-points) to 12 min (bands at 82 k-points) on 16 vCPUs (Intel Xeon), summing to 38 min.", "BoltzTraP2, band interpolation and Boltzmann transport, 3 runs (28 atoms, 16 bands): from 18 s (717 irreducible k-points) to 28 s (609 irreducible k-points) on 4 vCPUs (AMD EPYC), summing to 70 s.", "Together these used 15 vCPU-hours."]}}